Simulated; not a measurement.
{"formula": "WNiRh2", "space_group": "I4/mmm", "property": "plasma frequency and Fermi velocity", "method": {"name": "r²SCAN", "program": "The DFT code and BoltzTraP2 26.3.1", "known_error": "In our tests on 28 metals, its plasma frequencies missed the measured ones by 13% in the median and were mostly too high, most of all in the magnets Fe and FeSn, at 1.7 and 2.6 times the measured."}, "notes": ["BoltzTraP2 interpolated the bands from 330 irreducible k-points. The sums over the Fermi surface are at 300 K, without spin–orbit coupling. The plasma frequency is Drude's, unscreened. All electrons are taken to have one mean free path λ, which isn't calculated. Correlations that make electrons heavier are left out."], "structure": {"cell": {"a": 3.815, "c": 7.352}, "sites": [["W", "2a", 0, 0, 0], ["Ni", "2b", 0, 0, 0.5], ["Rh", "4d", 0, 0.5, 0.25]], "relaxed_in": "r²SCAN", "starting_structure": "a calculated one from the Alexandria database"}, "values": {"plasma_frequency_eV": 4.81, "rms_fermi_velocity_1e5_m_per_s": 3.79, "resistivity_times_mean_free_path_1e-16_ohm_m2": 9.41, "lowest_plasma_frequency_eV": 4.59, "highest_plasma_frequency_eV": 5.23, "resistivity_times_mean_free_path_along_best_axis_1e-16_ohm_m2": 7.15, "resistivity_times_mean_free_path_along_worst_axis_1e-16_ohm_m2": 11.2}, "ground_state": {"method": "r²SCAN", "program": "dft", "energy_above_hull_meV_per_atom": 45, "magnetic_order": "none"}, "notes_on_the_results": {"notes": ["The plasma frequency is 4.59 eV in the ab plane and 5.23 along c, with a root mean square of 4.81. On their own k-mesh, these sums have 0.83 states per eV and atom at the Fermi level.", "The resistivity times λ is 11.2 × 10⁻¹⁶ Ω m² in the ab plane and 7.15 along c, with a harmonic mean of 9.41.", "The remaining notes are on the crystal's structure and ground state.", "The crystal lies 45 meV per atom above another structure of this formula, one from Alexandria in space group Pmmn."]}, "run_times": {"this_property": ["r²SCAN single point with band energies, 3 runs (4 atoms, 800 k-points): from 8 s (bands at 163 k-points) to 13 s (bands at 320 k-points) on 4 vCPUs (Intel Xeon), summing to 32 s.", "BoltzTraP2, band interpolation and Boltzmann transport, 2 runs (4 atoms, 6 bands): 9 s (163 irreducible k-points) and 10 s (330 irreducible k-points) on 4 vCPUs (AMD EPYC).", "Together these used 3.4 vCPU-minutes."]}}